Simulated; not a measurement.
{"formula": "Na5NpS5", "space_group": "C2/m", "property": "relaxed structure and formation energy", "method": {"name": "r²SCAN", "program": "dft", "known_error": "On compounds of Pa to Cm in our tests, with or without rVV10, it missed over 50 measured formation enthalpies by 0.07 to 0.08 eV per atom and 147 volumes by 2.2% on average."}, "notes": ["A learned potential took the relaxation's first steps, and DFT finished it. No distortion of lower symmetry was looked for, except any that an order of spins or orbitals brings, so the crystal may be unstable against one.", "The values with spin–orbit coupling rest on a further run, with no atom moved and the spins started along c. All the others leave it out. With Pa to Cm we haven't tested the coupling's effect on the formation energy against measurement, and it can differ much between functionals and between programs.", "The hull is built from a list of measured and predicted phases of these elements, in the same method. Most of those were relaxed by a learned potential and then loosely by DFT, which in a few left the potential's cell as it was.", "In our tests the cohesive energies of Th to Cm missed by up to 1 eV per atom.", "A label such as Na1 counts that element's sites, in the structure's order.", "The formation energy is relative to bcc Na, α-Np and orthorhombic S₈.", "Our list of phases has no other structure of this formula, so none was compared.", "A partly filled 5f shell has several states in r²SCAN, and a calculation can end in one that is up to 0.1 eV per atom above the lowest, with another gap and another ranking of the magnetic orders.", "The moments on neptunium are the spins alone, without the orbital moment, which opposes the spin and is usually as large or larger. The real moments on neptunium, and their order, may be quite different, or they may vanish.", "Neptunium has no stable isotope, so this crystal is radioactive.", "With spin–orbit coupling a gap in r²SCAN is usually too narrow, so it needn't be nearer the real one than the gap without.", "r²SCAN can choose the wrong magnetic order, or give one to a crystal that really has none."], "values": {"formation_energy_eV_per_atom": -1.436, "energy_above_hull_meV_per_atom": 46, "cohesive_energy_eV_per_atom": 3.66, "band_gap_eV": 0.93, "gap_is_direct": false, "least_direct_gap_eV": 1.0, "density_g_per_cm3": 3.18, "volume_Å3_per_atom": 24.29, "magnetic_order": "antiferromagnetic", "kind_of_order_is_decided_in_this_method": true, "net_moment_μB_per_formula_unit": 0.0, "formation_energy_with_spin_orbit_eV_per_atom": -1.443, "band_gap_with_spin_orbit_eV": 0.7, "dimensions_of_bonding": 3, "is_polar": false, "nearest_neighbours_Å": {"Np–S": 2.59, "Na–S": 2.68}, "neighbours": {"Na1": "4 S (2 at 2.68 and 2 at 2.84 Å) [NaS₄ square, angles 82 to 98°]", "Na2": "5 S at 2.79 to 2.96 Å [NaS₅ square pyramid]", "Na3": "5 S at 2.77 to 2.90 Å [distorted NaS₅ square pyramid]", "Np": "6 S (2 at 2.59, 2 at 2.62 and 2 at 2.75 Å) [NpS₆ octahedron]", "S1": "2 Np at 2.75 Å and 4 Na (2 at 2.89 and 2 at 2.93 Å)", "S2 and S3": "1 Np at 2.59 to 2.62 Å and 5 Na at 2.68 to 2.96 Å"}, "shortest_distances_of_other_pairs_Å": {"Na–Na": 3.58, "Na–Np": 3.93}, "lowest_mixture_of_other_formulas": [{"formula": "Na2NpS3", "space_group": "C2/m", "share_of_atoms": 0.545, "formation_energy_eV_per_atom": -1.746, "structure_is_by_analogy": true}, {"formula": "Na2S", "space_group": "Fm-3m", "share_of_atoms": 0.273, "formation_energy_eV_per_atom": -1.274, "structure_is_from": "the Materials Project"}, {"formula": "Na2S2", "space_group": "P6_3/mmc", "share_of_atoms": 0.182, "formation_energy_eV_per_atom": -1.007, "structure_is_from": "the Materials Project"}], "energy_above_that_mixture_meV_per_atom": 46}, "structure": {"cell": {"a": 13.022, "b": 5.505, "c": 7.863, "beta": 108.57}, "sites": [["Na", "2a", 0, 0, 0], ["Na", "4i", 0.3091, 0, 0.1786], ["Na", "4i", 0.3202, 0, 0.64], ["Np", "2c", 0, 0, 0.5], ["S", "2d", 0, 0.5, 0.5], ["S", "4i", 0.1418, 0, 0.3329], ["S", "4i", 0.1532, 0, 0.8108]], "relaxed_in": "r²SCAN", "before_relaxation": {"source": "a calculated one from the Open Quantum Materials Database", "space_group": "C2/m", "cell": {"a": 13.193, "b": 5.446, "c": 7.877, "beta": 108.35}, "sites": [["Na", "2a", 0, 0, 0], ["Na", "4i", 0.3066, 0, 0.1769], ["Na", "4i", 0.3178, 0, 0.6387], ["Np", "2c", 0, 0, 0.5], ["S", "2d", 0, 0.5, 0.5], ["S", "4i", 0.1405, 0, 0.3324], ["S", "4i", 0.1514, 0, 0.8089]]}}, "notes_on_the_results": {"notes": ["Through its 4 S, Na1 shares edges with 2 Na and 2 Np, and corners with 12 Na (Na–S–Na 97 to 176°). Through its 5 S, Na2 shares edges with 6 Na and 2 Np, and corners with 7 Na (Na–S–Na 94 to 180°) and 2 Np. Through its 5 S, Na3 shares edges with 5 Na and 3 Np, and corners with 9 Na (Na–S–Na 94 to 180°). Through its 6 S, Np shares edges with 12 Na, and corners with 4 Na and 2 Np (Np–S–Np 180°).", "Its gap is called direct or indirect in the zone of the magnetic cell, which is twice as large as the crystal's primitive cell and folds its bands. r²SCAN puts the filled 5f levels of neptunium too high and the empty ones too low, so the real gap may be much wider than r²SCAN's."]}, "run_times": {"relaxation_and_ground_state": ["The learned potential PET-OMat, first guess at the structure, which DFT may not use (11 atoms): 8 s on 4 vCPUs (AMD EPYC).", "r²SCAN single point, 6 runs (11 atoms): from 11 s (50 k-points, light settings) to 2.3 min (36 k-points, spin-polarised) on 4 vCPUs (Intel Xeon), summing to 5.0 min.", "r²SCAN single point, 10 runs (spin-polarised): from 12 s (22 atoms, 32 k-points, light settings) to 7.9 min (22 atoms, 90 k-points) on 16 vCPUs, summing to 19 min.", "r²SCAN relaxation, 2 runs (spin-polarised): 2.6 min (11 atoms, 200 k-points, 7 steps) and 3.8 min (22 atoms, 40 k-points, 5 steps) on 16 vCPUs (Intel Xeon).", "r²SCAN relaxation (22 atoms, 40 k-points, spin-polarised, 5 steps): 7.1 min on 32 vCPUs (Intel Xeon).", "r²SCAN single point with band energies, 3 runs (22 atoms, spin-polarised): from 75 s (32 k-points, bands at 15 k-points) to 3.9 min (90 k-points, bands at 143 k-points) on 16 vCPUs, summing to 6.7 min.", "r²SCAN+SOC single point with band energies, 2 runs (22 atoms, 32 k-points): 11 min (bands at 15 k-points) and 94 min (with a search for the band edges over many further k-points) on 16 vCPUs (Intel Xeon).", "Together these used 41 vCPU-hours."]}}